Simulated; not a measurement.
{"formula": "C12H14N4O4Zn", "space_group": "C2/c", "property": "orbital make-up of the electronic states", "method": {"name": "r²SCAN+rVV10, with Löwdin's projections of the states", "program": "our DFT code", "known_error": "In our tests on 61 crystals, our DFT code and VASP agreed within 0.05 eV on a centre and 1 point on a share nine times in ten, but another choice of orbitals often changes a share by 10 to 60% of itself, and typically moves a centre by 0.1 eV, or by 0.3 for an early metal's d and 0.7 for a metal's p."}, "notes": ["Our DFT code projects the states on free atoms' orbitals, made orthogonal by Löwdin's method, and our own script averages over energy, so counts and shares are approximate.", "A shell's centre is the mean energy of the middle 80% of its filled states, over all its element's atoms, and its marks are the means around their 10% and 90% points. Its count includes its share of the bonds, so a formally empty shell has one too.", "What a shell has below the lowest energy that is counted, as in the 2s bands of N, O and F, is left out, so its count can be short.", "In our tests against measurement (in arXiv:1505.05245 and arXiv:2007.11150), r²SCAN put the d states of Zn and Cd 1.6 to 3.2 eV too high.", "Energies are from the valence-band top, and states are counted down to −12 eV, or −17 for Zn 3d. A shell may have gaps between its marks, so its centre is a mean and needn't be a level. Weight in a distant band can pull a mark far out, and the centre too.", "The shares of the highest filled and the lowest empty state are means over any states that are degenerate with them. Those within 0.3 eV can differ, since a flatter band nearby can outweigh that state.", "The rest of the states lies in shells that aren't named, such as most elements' outer s, or in no orbital, as between the atoms. Most metals' empty p shells aren't projected on, so their neighbours' counts and shares take in part of that weight.", "The remaining notes are on the crystal's structure and ground state.", "The gap in r²SCAN+rVV10 is typically 20 to 30% too narrow, by our tests."], "structure": {"cell": {"a": 10.841, "b": 13.376, "c": 9.413, "beta": 92.85}, "sites": [["Zn", "4e", 0, 0.1047, 0.25], ["C", "8f", 0.0593, 0.0288, 0.5268], ["C", "8f", 0.0628, 0.4879, 0.4715], ["C", "8f", 0.0851, 0.2606, 0.0464], ["C", "8f", 0.131, 0.42, 0.9217], ["C", "8f", 0.1968, 0.2766, 0.241], ["C", "8f", 0.2199, 0.3585, 0.1591], ["O", "8f", 0.0995, 0.0107, 0.651], ["O", "8f", 0.106, 0.0887, 0.4416], ["N", "8f", 0.1126, 0.2158, 0.1691], ["N", "8f", 0.1484, 0.3467, 0.0355], ["H", "8f", 0.0196, 0.2339, 0.9651], ["H", "8f", 0.0531, 0.4365, 0.3811], ["H", "8f", 0.0783, 0.3824, 0.8353], ["H", "8f", 0.1215, 0.4494, 0.5526], ["H", "8f", 0.2208, 0.4403, 0.8833], ["H", "8f", 0.2207, 0.0779, 0.8209], ["H", "8f", 0.2341, 0.2581, 0.3461]], "relaxed_in": "r²SCAN+rVV10", "starting_structure": "a measured one from the Crystallography Open Database"}, "values": {"filled_shells": {"Zn 3d": {"electrons_per_atom": 10.0, "centre_eV": -3.96, "lower_mark_eV": -5.2, "upper_mark_eV": -1.9}, "C 2p": {"electrons_per_atom": 2.7, "centre_eV": -5.26, "lower_mark_eV": -9.6, "upper_mark_eV": -1.0}, "O 2p": {"electrons_per_atom": 4.8, "centre_eV": -3.48, "lower_mark_eV": -7.3, "upper_mark_eV": -0.5}, "N 2p": {"electrons_per_atom": 3.4, "centre_eV": -4.85, "lower_mark_eV": -9.9, "upper_mark_eV": -1.4}, "H 1s": {"electrons_per_atom": 0.7, "centre_eV": -5.84, "lower_mark_eV": -9.8, "upper_mark_eV": -3.1}}, "shares_within_0.3_eV_of_the_valence_band_top_percent": {"C 2p": 42, "O 2p": 39, "Zn 3d": 9, "N 2p": 7, "the rest": 3}, "shares_within_0.3_eV_of_the_conduction_band_bottom_percent": {"C 2p": 47, "O 2p": 46, "N 2p": 2, "H 1s": 1, "the rest": 5}, "shares_of_the_highest_filled_state_percent": {"O 2p": 77, "Zn 3d": 15, "N 2p": 3, "C 2p": 3, "the rest": 3}, "shares_of_the_lowest_empty_state_percent": {"C 2p": 47, "O 2p": 43, "N 2p": 4, "H 1s": 1, "the rest": 6}}, "ground_state": {"method": "r²SCAN+rVV10", "program": "our DFT code", "energy_above_hull_meV_per_atom": 168, "magnetic_order": "none"}, "run_times": {"this_property": ["Our DFT code, r²SCAN+rVV10 single point with density of states (70 atoms, 3×3×3 k-mesh, 294-point k-mesh for the density of states): 99 s on 16 vCPUs (AMD EPYC)."]}}